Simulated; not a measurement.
{"material": "amorphous SiO₂/largely crystalline HfO₂ with an oxide layer of 50% Yb and 50% Zr, at 3.6×10¹⁴ cations/cm²", "family": "thinner and thicker dipole layers between amorphous silica and largely crystalline hafnia", "design": {"dopant": "Zr", "codopant": "Yb", "share": 50, "cations": 4}, "added_cations_1e14_per_cm2": {"Yb": 1.81, "Zr": 1.81}, "method": "Learned potentials made this structure. NEP89 quenched the two films, and PET-MAD relaxed them, and then, with every mass set to 25 u, melted the middle of the stack at 5000 K, held it at 3200 K for 4.5 ps, cooled it to 1400 K in 9 ps and then to 100 K, and relaxed it. r²SCAN in VASP at 420 eV (PAW, Γ point, dipole correction) then relaxed it for up to 12 steps, towards 0.12 eV/Å. Atoms tagged 0 stayed where the potentials put them, and those tagged 2 moved as one body. A threshold shift is the vacuum step of a blank, which is the same stack with a layer of HfO₂, less this stack's. The learned potential is poor for open 4f shells, so it melted Lu in place of Yb, and only the DFT relaxation tells the two apart. There Yb is trivalent, with its 4f electrons held in the core, so their levels are left out of the gap. Our DFT code has no PAW file of Eu, Gd or Yb with 4f in the core, so VASP calculated these cells. The undoped ones are our DFT code's. The blank's layer has as many cations as this one. What HSE06 adds to the blank is taken from a blank with eight. No cell was tested for whether bonds still join the silica to the hafnia.", "check_against_measurements": "At this dose the method failed its check. With La, Al and Y, mean shifts from the blank were 0.165 V off, where predicting no shift gives 0.166, though the three came out in the measured order. From the stack with no layer, which wasn't the check's zero, they were 0.05 V off. The measured values were interpolated or scaled from other doses, and the other elements and quantities are unchecked at this one. No measured shift was compared for Yb. No measured shift was compared for Zr.", "limits": "There is no silicon channel, gate metal or fixed charge, and the layer was put at the interface by hand. The potentials have no explicit long-range electrostatics. PET-MAD's energies favour large dipoles more than r²SCAN's do, so it probably exaggerates differences between layers. The slab's free faces can set its gap. The melt's height is fixed by an assumed volume for each oxide, which the added thickness mostly repeats.", "note": "This is one small glass. Its step scatters from glass to glass by 0.6 to 1.2 V, depending on the layer, so only the mean of many is a prediction. A state's shares are of its weight inside VASP's PAW spheres, and another division would give other shares.", "zero_of_the_shifts": "The blank only adds HfO₂ to HfO₂, which should shift nothing, yet its vacuum step lies 0.21 ± 0.05 V from that of the stack with no layer, for an unknown cause. So the zero of these shifts is unsure by about that much, and those from the blank were mostly more negative than the measured ones. This layer's mean shift is negative from the blank and positive from the stack with no layer, so the calculation doesn't show which way it moves a threshold.", "threshold_shift_of_all_cells_V": {"mean": -0.121, "standard_error": 0.069, "cells": 128, "mean_from_the_stack_with_no_layer": 0.092}, "r2SCAN": {"vacuum_step_hafnia_less_silica_eV": 0.547, "slab_gap_eV": 3.601, "highest_filled_state_shares": {"Si": 0.0, "O": 0.94, "Hf": 0.05, "Zr": 0.0, "Yb": 0.0}, "lowest_empty_state_shares": {"Si": 0.31, "O": 0.5, "Hf": 0.03, "Zr": 0.12, "Yb": 0.05}, "threshold_shift_V": -1.885, "largest_force_left_eV_per_angstrom": 0.116, "dopants": {"Yb": {"effective_coordination_number": 4.91, "oxygen_bond_angstrom": 2.171, "share_of_its_oxygens_on_Si": 0.0, "share_of_its_oxygens_on_Hf": 1.0}, "Zr": {"effective_coordination_number": 4.92, "oxygen_bond_angstrom": 2.084, "share_of_its_oxygens_on_Si": 0.33, "share_of_its_oxygens_on_Hf": 0.78}}, "Si_O_Si_bridges": 45, "oxygens_on_one_Si": 6, "O_O_bonds": 0}, "structure_from_the_learned_potentials": {"cell_angstrom": [10.5, 10.5, 28.0], "elements": "Si O O O O Si Si O O O Si O Si O O Si Si O Si Si O O O O O O O Si O O Si O O O O O O O Si O Si Si O O Si O Si O O O O Si O O O O Si O O O Si O O Si O O Si O O Si Si Si O O O O Hf O O Hf Hf O O O O O Hf O O O O O Hf O O O Hf O O O O O O Hf O O Hf Hf Hf O O O O O Hf O O Hf Hf Hf O O Hf O O Hf O O O O Hf Hf O O Hf O Hf O Hf Hf O Hf Hf O Zr Yb O O O Yb O Zr O O O", "tags": "11111010010010001101010101001101001111001001101010010010000111100101101111211121121112111212112221221111212212122111111222222121212211222212222211111111111", "positions_angstrom": [[9.321, 4.97, 12.348], [8.96, 8.148, 10.449], [1.103, 8.016, 11.392], [8.113, 0.176, 13.425], [9.466, 5.878, 13.649], [1.683, 9.349, 5.915], [9.212, 6.76, 9.647], [3.358, 4.165, 8.511], [4.925, 0.256, 5.673], [10.147, 10.222, 11.424], [9.61, 0.079, 6.1], [5.833, 0.377, 8.14], [2.569, 0.852, 10.643], [0.012, 7.313, 8.792], [5.95, 8.423, 5.343], [5.747, 9.278, 8.409], [8.077, 1.993, 10.001], [5.438, 4.397, 12.241], [7.364, 8.308, 6.187], [6.668, 3.42, 12.026], [2.105, 6.207, 7.759], [0.238, 4.181, 12.294], [8.967, 1.576, 5.921], [8.073, 3.989, 12.623], [4.511, 8.769, 7.464], [5.352, 8.932, 9.933], [7.072, 8.589, 7.771], [4.584, 9.181, 5.87], [9.593, 2.119, 10.611], [3.636, 0.001, 11.474], [1.116, 0.447, 8.22], [2.679, 3.502, 12.575], [8.209, 4.13, 6.612], [3.106, 8.949, 5.192], [7.696, 7.401, 14.863], [2.368, 5.953, 12.386], [7.485, 0.638, 10.744], [5.895, 9.768, 12.368], [8.014, 2.541, 6.844], [8.266, 6.064, 8.512], [7.013, 0.483, 12.329], [0.682, 6.831, 7.387], [0.907, 7.991, 6.309], [10.193, 1.785, 13.228], [4.74, 9.315, 11.357], [1.533, 2.036, 8.205], [10.381, 1.262, 11.74], [8.243, 2.182, 8.415], [1.66, 4.767, 10.186], [2.145, 10.183, 7.227], [6.48, 2.259, 6.436], [10.047, 8.642, 11.572], [10.131, 0.107, 7.657], [10.202, 5.732, 6.731], [5.079, 3.766, 15.076], [7.892, 6.78, 6.018], [8.597, 5.654, 6.962], [3.987, 2.076, 7.245], [8.492, 9.428, 5.78], [9.271, 5.684, 10.873], [1.71, 4.524, 11.793], [3.215, 6.741, 10.006], [7.039, 3.155, 10.457], [5.31, 1.259, 6.877], [0.48, 10.253, 5.221], [3.466, 1.94, 9.874], [3.064, 2.584, 8.443], [1.627, 10.446, 9.676], [3.755, 8.177, 12.063], [2.675, 5.5, 9.078], [2.543, 7.261, 11.411], [9.2, 7.355, 14.286], [3.806, 5.258, 19.023], [3.791, 1.209, 14.477], [1.985, 9.306, 20.994], [9.629, 10.5, 16.458], [0.814, 9.188, 16.355], [0.787, 8.101, 17.982], [8.984, 9.306, 20.993], [5.392, 6.595, 18.683], [1.822, 6.636, 18.664], [3.735, 8.98, 22.807], [4.592, 6.527, 14.238], [1.407, 0.02, 14.43], [0.336, 0.146, 19.193], [1.981, 1.334, 20.793], [1.921, 1.282, 18.693], [3.818, 0.353, 19.12], [2.368, 3.03, 17.837], [5.484, 4.055, 20.993], [7.465, 1.895, 15.528], [8.985, 4.058, 20.996], [5.858, 7.39, 15.551], [5.07, 9.184, 15.254], [3.734, 1.287, 22.747], [0.233, 6.539, 22.757], [3.736, 10.419, 21.276], [10.336, 7.815, 15.296], [7.234, 6.538, 22.752], [1.985, 4.058, 20.991], [0.229, 5.247, 19.139], [9.37, 4.696, 16.818], [3.597, 7.848, 18.632], [8.804, 4.281, 18.61], [0.237, 3.728, 22.806], [7.168, 0.061, 19.171], [5.484, 7.834, 22.383], [0.233, 10.421, 21.277], [5.482, 1.842, 15.578], [7.233, 3.728, 22.808], [10.324, 2.675, 18.282], [0.233, 8.982, 22.806], [8.982, 1.334, 20.796], [7.563, 2.629, 18.597], [3.772, 4.326, 16.955], [2.534, 3.778, 15.233], [5.847, 8.156, 17.492], [9.134, 1.144, 14.91], [0.699, 3.896, 16.836], [8.984, 7.834, 22.383], [8.985, 6.586, 20.799], [3.736, 6.538, 22.755], [5.484, 2.583, 22.382], [5.482, 1.333, 20.796], [0.234, 1.288, 22.749], [5.827, 1.478, 18.754], [7.232, 8.979, 22.807], [2.732, 8.534, 15.899], [5.482, 6.581, 20.799], [2.01, 5.526, 17.006], [8.984, 2.583, 22.382], [1.983, 7.835, 22.386], [5.42, 0.425, 17.052], [7.152, 5.418, 19.107], [0.235, 5.173, 21.284], [5.485, 9.305, 20.991], [3.735, 5.172, 21.281], [7.235, 1.287, 22.753], [4.028, 9.387, 17.337], [7.235, 5.17, 21.281], [1.983, 6.586, 20.802], [1.984, 2.583, 22.378], [7.236, 10.421, 21.279], [3.734, 3.729, 22.806], [1.821, 2.015, 14.178], [3.334, 9.568, 14.165], [0.29, 2.419, 15.494], [5.044, 2.819, 17.38], [5.192, 5.802, 16.818], [9.018, 0.925, 18.478], [1.524, 1.482, 11.697], [4.09, 4.732, 13.702], [2.24, 0.106, 17.141], [6.331, 1.945, 12.707], [9.406, 8.298, 12.972]]}, "structure_after_r2SCAN": {"cell_angstrom": [10.5, 10.5, 28.0], "elements": "Si O O O O Si Si O O O Si O Si O O Si Si O Si Si O O O O O O O Si O O Si O O O O O O O Si O Si Si O O Si O Si O O O O Si O O O O Si O O O Si O O Si O O Si O O Si Si Si O O O O Hf O O Hf Hf O O O O O Hf O O O O O Hf O O O Hf O O O O O O Hf O O Hf Hf Hf O O O O O Hf O O Hf Hf Hf O O Hf O O Hf O O O O Hf Hf O O Hf O Hf O Hf Hf O Hf Hf O Zr Yb O O O Yb O Zr O O O", "tags": "11111010010010001101010101001101001111001001101010010010000111100101101111211121121112111212112221221111212212122111111222222121212211222212222211111111111", "positions_angstrom": [[9.287, 5.09, 12.396], [8.98, 8.25, 10.397], [1.115, 8.104, 11.359], [8.141, 0.329, 13.426], [9.425, 6.014, 13.687], [1.683, 9.349, 5.915], [9.191, 6.816, 9.653], [3.358, 4.165, 8.511], [4.925, 0.256, 5.673], [10.168, 10.328, 11.416], [9.61, 0.079, 6.1], [5.833, 0.377, 8.14], [2.567, 0.878, 10.64], [0.012, 7.313, 8.792], [5.95, 8.423, 5.343], [5.747, 9.278, 8.409], [8.068, 2.079, 10.015], [5.397, 4.501, 12.216], [7.364, 8.308, 6.187], [6.637, 3.53, 12.012], [2.105, 6.207, 7.759], [0.21, 4.314, 12.324], [8.967, 1.576, 5.921], [8.035, 4.104, 12.63], [4.511, 8.769, 7.464], [5.369, 8.972, 9.943], [7.072, 8.589, 7.771], [4.584, 9.181, 5.87], [9.575, 2.226, 10.635], [3.625, 0.034, 11.494], [1.116, 0.447, 8.22], [2.651, 3.587, 12.64], [8.209, 4.13, 6.612], [3.106, 8.949, 5.192], [7.666, 7.593, 14.831], [2.35, 6.035, 12.373], [7.476, 0.724, 10.747], [5.908, 9.864, 12.373], [8.014, 2.541, 6.844], [8.266, 6.064, 8.512], [7.02, 0.592, 12.342], [0.682, 6.831, 7.387], [0.907, 7.991, 6.309], [10.24, 1.902, 13.246], [4.76, 9.37, 11.375], [1.533, 2.036, 8.205], [10.391, 1.373, 11.756], [8.243, 2.182, 8.415], [1.672, 4.774, 10.202], [2.145, 10.183, 7.227], [6.48, 2.259, 6.436], [10.059, 8.745, 11.542], [10.131, 0.107, 7.657], [10.202, 5.732, 6.731], [5.144, 3.912, 15.089], [7.892, 6.78, 6.018], [8.597, 5.654, 6.962], [3.987, 2.076, 7.245], [8.492, 9.428, 5.78], [9.229, 5.792, 10.909], [1.694, 4.593, 11.827], [3.204, 6.762, 9.987], [7.037, 3.259, 10.441], [5.31, 1.259, 6.877], [0.48, 10.253, 5.221], [3.499, 1.924, 9.849], [3.064, 2.584, 8.443], [1.653, 10.443, 9.664], [3.782, 8.209, 12.025], [2.675, 5.5, 9.078], [2.545, 7.325, 11.389], [9.185, 7.516, 14.294], [3.826, 5.444, 19.042], [3.819, 1.343, 14.537], [2.01, 9.499, 21.004], [9.648, 10.691, 16.48], [0.806, 9.35, 16.414], [0.8, 8.25, 18.007], [9.008, 9.499, 21.003], [5.418, 6.775, 18.703], [1.851, 6.794, 18.692], [3.76, 9.173, 22.817], [4.588, 6.659, 14.256], [1.42, 0.181, 14.463], [0.359, 0.326, 19.207], [2.005, 1.526, 20.803], [1.942, 1.444, 18.724], [3.829, 0.523, 19.131], [2.375, 3.189, 17.867], [5.509, 4.247, 21.003], [7.468, 2.026, 15.51], [9.01, 4.251, 21.006], [5.852, 7.544, 15.578], [5.051, 9.312, 15.269], [3.758, 1.48, 22.757], [0.258, 6.732, 22.768], [3.76, 10.612, 21.286], [10.302, 8.02, 15.308], [7.259, 6.731, 22.762], [2.01, 4.251, 21.001], [0.272, 5.426, 19.156], [9.388, 4.873, 16.867], [3.613, 8.015, 18.624], [8.804, 4.456, 18.651], [0.262, 3.921, 22.816], [7.18, 0.252, 19.189], [5.509, 8.026, 22.393], [0.258, 10.614, 21.287], [5.489, 2.003, 15.627], [7.258, 3.921, 22.818], [10.326, 2.863, 18.327], [0.258, 9.174, 22.816], [9.007, 1.527, 20.806], [7.563, 2.812, 18.614], [3.79, 4.495, 17.022], [2.599, 3.925, 15.27], [5.861, 8.318, 17.501], [9.158, 1.313, 14.936], [0.702, 4.071, 16.909], [9.008, 8.027, 22.394], [9.01, 6.778, 20.809], [3.76, 6.731, 22.765], [5.508, 2.775, 22.392], [5.506, 1.526, 20.806], [0.258, 1.481, 22.759], [5.844, 1.648, 18.784], [7.257, 9.172, 22.817], [2.715, 8.712, 15.928], [5.507, 6.774, 20.809], [2.033, 5.676, 17.038], [9.009, 2.776, 22.392], [2.008, 8.028, 22.397], [5.422, 0.588, 17.079], [7.168, 5.605, 19.121], [0.259, 5.366, 21.294], [5.51, 9.497, 21.001], [3.76, 5.364, 21.292], [7.26, 1.48, 22.764], [4.028, 9.558, 17.362], [7.26, 5.363, 21.291], [2.008, 6.778, 20.812], [2.009, 2.776, 22.389], [7.26, 10.614, 21.29], [3.759, 3.922, 22.817], [1.851, 2.173, 14.268], [3.323, 9.707, 14.186], [0.29, 2.608, 15.527], [5.044, 2.978, 17.408], [5.207, 5.969, 16.843], [9.034, 1.107, 18.52], [1.521, 1.598, 11.614], [4.102, 4.85, 13.751], [2.236, 0.268, 17.168], [6.307, 2.047, 12.675], [9.414, 8.394, 12.934]]}, "run_times": ["melt and quench of 2 cells with the learned potential PET-MAD, 64 runs (155 atoms): 2,494 to 3,785 s each on 4 vCPUs (AMD EPYC, Intel Xeon).", "r²SCAN relaxation in VASP, 128 runs (155 atoms): 905 to 5,719 s each on 16 vCPUs (AMD EPYC, Intel Xeon).", "HSE06 single point in VASP, 4 runs (155 atoms): 1,157 to 1,692 s each on 16 vCPUs (AMD EPYC, Intel Xeon)."]}